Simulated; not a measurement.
{"formula": "NiH4I2O10·6H2O", "space_group": "P2_1/c", "property": "relaxed structure and formation energy", "method": {"name": "r²SCAN+rVV10", "program": "dft", "known_error": "On molecular and organic crystals with hydrogen in our tests, none with a Hubbard U, it put 14 formation energies 0.1 eV per atom below their measured enthalpies, and made volumes 5% too small, on average. Its competing phases and elements may have used any of our builds. Put on one zero, their energies agreed within 0.13 meV per atom in nine of ten, but about one magnetic run in fifty ended in another state."}, "notes": ["The values with spin–orbit coupling rest on a further run, with no atom moved and the spins started along c. All the others leave it out.", "The hull is built from a list of measured and predicted phases of these elements, in the same method. Most of those were relaxed by a learned potential and then loosely by DFT, which in a few left the potential's cell as it was.", "In our tests the cohesive energies of 22 transition metals missed by 0.4 eV per atom on average, and a compound carries its elements' errors in proportion.", "The formation energy leaves out zero-point energy, which matters with so much hydrogen.", "The cohesive energy is relative to free atoms, and not to free molecules.", "A label such as H1 counts that element's sites, in the structure's order.", "Our list of phases has no other structure of this formula, so none was compared.", "Without a U, the gap in r²SCAN+rVV10 of a compound with moments on an open d shell can be several times too narrow.", "r²SCAN+rVV10 can choose the wrong magnetic order, or give one to a crystal that really has none."], "caution": "Some of these results are doubtful; see the notes after them.", "structure": {"cell": {"a": 10.708, "b": 5.311, "c": 11.534, "beta": 112.2}, "sites": [["Ni", "2a", 0, 0, 0], ["H", "4e", 0.0408, 0.1424, 0.2277], ["H", "4e", 0.1171, 0.6599, 0.3455], ["H", "4e", 0.111, 0.545, 0.0871], ["H", "4e", 0.1864, 0.2297, 0.4709], ["H", "4e", 0.2046, 0.7349, 0.6557], ["H", "4e", 0.2457, 0.1562, 0.1071], ["H", "4e", 0.3641, 0.5761, 0.393], ["H", "4e", 0.4772, 0.6479, 0.6735], ["I", "4e", 0.3768, 0.0259, 0.3753], ["O", "4e", 0.0303, 0.6712, 0.354], ["O", "4e", 0.1091, 0.7156, 0.1183], ["O", "4e", 0.1641, 0.2315, 0.0454], ["O", "4e", 0.2172, 0.1707, 0.3476], ["O", "4e", 0.3114, 0.7132, 0.412], ["O", "4e", 0.3556, 0.5744, 0.7184], ["O", "4e", 0.4383, 0.1071, 0.5572], ["O", "4e", 0.4437, 0.1513, 0.853]], "relaxed_in": "r²SCAN+rVV10", "before_relaxation": {"source": "a calculated one from the Materials Cloud three-dimensional crystals database, as copied in the data set Massive Atomic Diversity", "space_group": "P2_1/c", "cell": {"a": 10.541, "b": 5.381, "c": 11.879, "beta": 112.69}, "sites": [["Ni", "2a", 0, 0, 0], ["H", "4e", 0.0497, 0.1448, 0.2236], ["H", "4e", 0.1181, 0.6572, 0.3499], ["H", "4e", 0.1226, 0.5556, 0.0772], ["H", "4e", 0.1813, 0.2299, 0.4647], ["H", "4e", 0.2145, 0.7162, 0.6504], ["H", "4e", 0.245, 0.17, 0.1039], ["H", "4e", 0.361, 0.5817, 0.3827], ["H", "4e", 0.4753, 0.62, 0.6737], ["I", "4e", 0.3748, 0.0389, 0.3732], ["O", "4e", 0.0278, 0.6513, 0.3576], ["O", "4e", 0.1173, 0.7248, 0.1094], ["O", "4e", 0.1603, 0.2439, 0.041], ["O", "4e", 0.206, 0.1905, 0.3445], ["O", "4e", 0.2991, 0.7167, 0.3953], ["O", "4e", 0.3565, 0.5423, 0.712], ["O", "4e", 0.433, 0.1035, 0.5568], ["O", "4e", 0.4512, 0.1294, 0.8638]]}}, "values": {"formation_energy_eV_per_atom": -0.863, "energy_above_hull_meV_per_atom": 26, "cohesive_energy_eV_per_atom": 3.46, "band_gap_eV": 1.61, "gap_is_direct": false, "least_direct_gap_eV": 1.62, "density_g_per_cm3": 3.2, "volume_Å3_per_atom": 8.68, "magnetic_order": "ferromagnetic", "kind_of_order_is_decided_in_this_method": false, "net_moment_μB_per_formula_unit": 2.0, "formation_energy_with_spin_orbit_eV_per_atom": -0.857, "band_gap_with_spin_orbit_eV": 1.59, "dimensions_of_bonding": 0, "is_polar": false, "nearest_neighbours_Å": {"H–O": 0.97, "I–O": 1.79, "Ni–O": 2.04}, "neighbours": {"Ni": "6 O (4 at 2.04 and 2 at 2.07 Å) [NiO₆ octahedron, angles 85 to 95°]", "H1, H2, H3 and H6": "1 O at 0.97 to 0.98 Å, facing 1 O at 1.84 to 1.95 Å (O–H···O 151 to 165°)", "H4, H5, H7 and H8": "1 O at 0.98 to 1.00 Å, facing 1 O at 1.61 to 1.73 Å (O–H···O 166 to 178°)", "I": "6 O at 1.79 to 1.99 Å [IO₆ octahedron, uneven bonds, angles 77 to 101°]", "O1, O2 and O3": "2 H at 0.97 to 1.00 Å (104 to 109° apart) and 1 Ni at 2.04 to 2.07 Å", "O4 and O6": "1 H at 1.61 to 1.62 Å (bonded to another atom) and 1 I at 1.79 to 1.82 Å", "O5 and O8": "1 H at 1.00 Å and 1 I at 1.91 Å", "O7": "2 I at 1.96 and 1.99 Å (103° apart)"}, "lowest_mixture_of_other_formulas": [{"formula": "Ni(IO3)2·4H2O", "space_group": "P2_1/c", "share_of_atoms": 0.6, "formation_energy_eV_per_atom": -0.864, "structure_is_from": "the Materials Project"}, {"formula": "H2O", "space_group": "R-3", "share_of_atoms": 0.343, "formation_energy_eV_per_atom": -1.067, "structure_is_from": "the Materials Project"}, {"formula": "O2", "space_group": "C2/m", "share_of_atoms": 0.057, "formation_energy_eV_per_atom": -0.068, "structure_is_from": "the Materials Project"}], "energy_above_that_mixture_meV_per_atom": 26}, "notes_on_the_results": {"notes": ["DFT reaches this structure both by itself and after a learned potential has taken the relaxation's first steps. No distortion of lower symmetry was looked for, except any that an order of spins or orbitals brings, so the crystal may be unstable against one.", "The lowest orders that were compared lie within 1 meV per magnetic atom of each other, so in this method the crystal would order only below about 10 K, if at all, unless other pairs of spins couple more strongly.", "Through its 6 O, Ni shares no corner. Through its 6 O, I shares an edge with 1 I.", "The strongest bonds, judged by their lengths, form separate NiO₆H₁₂ and H₄I₂O₁₀ groups, and the shortest contact between those is H–O at 1.61 Å. Between atoms other than H it is O–O at 2.60 Å.", "The formation energy is relative to ferromagnetic fcc Ni, H₂ molecules, solid I₂ and O₂ molecules.", "The magnetic order is undecided, since the lowest states are too close to rank with confidence.", "The band gap runs from the top of the valence bands at the zone-boundary point k = (0, 0.5, 0) in the minority spin to the bottom of the conduction bands at Γ in the other. The least direct gap within one spin lies at Γ. Here k is in the reciprocal axes of the conventional cell."]}, "run_times": {"relaxation_and_ground_state": ["The learned potential PET-OMat, first guess at the structure, which DFT may not use (70 atoms): 15 s on 4 vCPUs (Intel Xeon).", "r²SCAN+rVV10 single point, 12 runs: from 9 s (70 atoms, 12 k-points, light settings) to 37 s (140 atoms, 6 k-points, spin-polarised, light settings) on 16 vCPUs, summing to 4.6 min.", "r²SCAN+rVV10 relaxation, 5 runs (spin-polarised): from 46 s (70 atoms, 24 k-points, 9 steps) to 2.4 min (140 atoms, 36 k-points, 2 steps) on 16 vCPUs (Intel Xeon), summing to 7.7 min.", "r²SCAN+rVV10 single point with band energies, 3 runs (70 atoms, spin-polarised): from 38 s (12 k-points, bands at 14 k-points) to 2.3 min (72 k-points, bands at 55 k-points) on 16 vCPUs (Intel Xeon), summing to 4.1 min.", "r²SCAN+rVV10+SOC single point with band energies (70 atoms, 12 k-points, bands at 14 k-points): 2.6 min on 16 vCPUs (Intel Xeon).", "Together these used 5.1 vCPU-hours."]}}